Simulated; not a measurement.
{"formula": "CuPS3", "space_group": "C2/m", "property": "infrared spectrum", "method": {"name": "r²SCAN, from the harmonic vibrations at Γ and the Born charges", "program": "dft", "known_error": "In our tests of r²SCAN on 200 measured infrared and Raman lines of 41 crystals, half of the frequencies were within 1.6% and nine in ten within 7%, soft ones worst, but no intensity was compared with a measurement."}, "notes": ["By symmetry, the optical modes are 8Ag + 7Bg, seen in Raman spectra alone; and 4Au + 8Bu, seen in infrared spectra alone.", "Only a few kinds of bond are examined in naming a mode's motion, so it may also stretch others.", "The lines are at their harmonic, transverse frequencies. Stability away from Γ wasn't calculated. Intensities are areas, averaged over directions and for a mole of the formula as it's written. A relative one has the largest as 100, and is null where symmetry forbids the line. Brackets give the direction of the field that is absorbed. Only the main shares of the kinetic energy are given.", "The remaining notes are on the crystal's structure and ground state.", "r²SCAN puts Cu's and Ag's filled d levels too high, so such a compound's gap is typically 0.6 to 1.1 eV too narrow, and can close."], "caution": "Some of these results are doubtful; see the notes after them.", "values": {"infrared_active_lines": 12, "strongest_line_cm-1": 463, "its_intensity_km_per_mol": 844, "total_intensity_km_per_mol": 1835, "highest_polar_longitudinal_frequency_cm-1": 592, "lines": [{"frequency_cm-1": 68, "symmetry": "Bg", "relative_intensity": null, "raman_active": true, "kinetic_energy": "Cu 69%, S 28%"}, {"frequency_cm-1": 81, "symmetry": "Bg", "relative_intensity": null, "raman_active": true, "kinetic_energy": "Cu 84%"}, {"frequency_cm-1": 92, "symmetry": "Bu (⊥ b)", "relative_intensity": 1, "raman_active": false, "kinetic_energy": "S 49%, Cu 45%"}, {"frequency_cm-1": 100, "symmetry": "Ag", "relative_intensity": null, "raman_active": true, "kinetic_energy": "Cu 73%, S 24%"}, {"frequency_cm-1": 109, "symmetry": "Bg", "relative_intensity": null, "raman_active": true, "kinetic_energy": "S 80%, Cu 19%"}, {"frequency_cm-1": 116, "symmetry": "Bu (⊥ b)", "relative_intensity": 2, "raman_active": false, "kinetic_energy": "Cu 58%, S 30%"}, {"frequency_cm-1": 129, "symmetry": "Au (∥ b)", "relative_intensity": 0, "raman_active": false, "kinetic_energy": "Cu 44%, S 35%, P 21%"}, {"frequency_cm-1": 156, "symmetry": "Bu (⊥ b)", "relative_intensity": 2, "raman_active": false, "kinetic_energy": "S 75%, Cu 22%", "motion": "bends P₂S₆ groups"}, {"frequency_cm-1": 156, "symmetry": "Bg", "relative_intensity": null, "raman_active": true, "kinetic_energy": "S 56%, P 24%, Cu 20%", "motion": "turns P₂S₆ groups"}, {"frequency_cm-1": 178, "symmetry": "Ag", "relative_intensity": null, "raman_active": true, "kinetic_energy": "S 72%, P 25%", "motion": "turns P₂S₆ groups"}, {"frequency_cm-1": 194, "symmetry": "Ag", "relative_intensity": null, "raman_active": true, "kinetic_energy": "S 80%", "motion": "bends P₂S₆ groups"}, {"frequency_cm-1": 215, "symmetry": "Bg", "relative_intensity": null, "raman_active": true, "kinetic_energy": "S 97%", "motion": "bends P₂S₆ groups"}, {"frequency_cm-1": 220, "symmetry": "Au (∥ b)", "relative_intensity": 0, "raman_active": false, "kinetic_energy": "S 94%", "motion": "bends P₂S₆ groups"}, {"frequency_cm-1": 238, "symmetry": "Bu (⊥ b)", "relative_intensity": 7, "raman_active": false, "kinetic_energy": "S 85%", "motion": "bends P₂S₆ groups"}, {"frequency_cm-1": 246, "symmetry": "Au (∥ b)", "relative_intensity": 0, "raman_active": false, "kinetic_energy": "S 81%, Cu 17%", "motion": "bends P₂S₆ groups"}, {"frequency_cm-1": 250, "symmetry": "Bu (⊥ b)", "relative_intensity": 1, "raman_active": false, "kinetic_energy": "S 85%", "motion": "bends P₂S₆ groups"}, {"frequency_cm-1": 260, "symmetry": "Bg", "relative_intensity": null, "raman_active": true, "kinetic_energy": "S 84%", "motion": "bends P₂S₆ groups"}, {"frequency_cm-1": 278, "symmetry": "Ag", "relative_intensity": null, "raman_active": true, "kinetic_energy": "S 76%", "motion": "bends P₂S₆ groups"}, {"frequency_cm-1": 297, "symmetry": "Ag", "relative_intensity": null, "raman_active": true, "kinetic_energy": "S 75%, P 23%", "motion": "bends P₂S₆ groups"}, {"frequency_cm-1": 356, "symmetry": "Bg", "relative_intensity": null, "raman_active": true, "kinetic_energy": "P 60%, S 40%", "motion": "stretches P–S antisymmetrically"}, {"frequency_cm-1": 363, "symmetry": "Bu (⊥ b)", "relative_intensity": 19, "raman_active": false, "kinetic_energy": "S 90%", "motion": "stretches P–S"}, {"frequency_cm-1": 420, "symmetry": "Ag", "relative_intensity": null, "raman_active": true, "kinetic_energy": "S 99%", "motion": "stretches P–S symmetrically"}, {"frequency_cm-1": 463, "symmetry": "Bu (⊥ b)", "relative_intensity": 100, "raman_active": false, "kinetic_energy": "P 53%, S 47%", "motion": "stretches P–S"}, {"frequency_cm-1": 544, "symmetry": "Au (∥ b)", "relative_intensity": 1, "raman_active": false, "kinetic_energy": "P 61%, S 39%", "motion": "stretches P–S"}, {"frequency_cm-1": 552, "symmetry": "Bu (⊥ b)", "relative_intensity": 82, "raman_active": false, "kinetic_energy": "P 62%, S 38%", "motion": "stretches P–S antisymmetrically"}, {"frequency_cm-1": 558, "symmetry": "Ag", "relative_intensity": null, "raman_active": true, "kinetic_energy": "P 64%, S 36%", "motion": "stretches P–S"}, {"frequency_cm-1": 571, "symmetry": "Ag", "relative_intensity": null, "raman_active": true, "kinetic_energy": "P 62%, S 38%", "motion": "stretches P–S"}]}, "structure": {"cell": {"a": 10.544, "b": 6.463, "c": 7.76, "beta": 125.71}, "sites": [["Cu", "4g", 0, 0.2512, 0], ["P", "4i", 0.3574, 0, 0.2883], ["S", "4h", 0, 0.2598, 0.5], ["S", "4i", 0.1534, 0, 0.2556], ["S", "4i", 0.3476, 0, 0.0188]], "relaxed_in": "r²SCAN", "starting_structure": "a calculated one from the Alexandria database"}, "ground_state": {"method": "r²SCAN", "program": "dft", "energy_above_hull_meV_per_atom": 65, "magnetic_order": "none"}, "notes_on_the_results": {"notes": ["The second strongest line, at 552 cm⁻¹, is 82% as strong as the strongest, so a small error could make them change places.", "The Born charges, as means over directions and each element's atoms, are 0.68 for Cu, 2.85 for P and −1.18 for S. A line's dipole needn't follow from the mean Born charges, since their principal values run from 0.30 to 4.66 for P and from −2.65 to −0.18 for S.", "The remaining notes are on the crystal's structure and ground state.", "The crystal lies 65 meV per atom above another structure of this formula, one from the Materials Project in space group P4_2/mnm."]}, "run_times": {"this_property": ["r²SCAN DFPT Γ-point phonons, permittivity and Born charges with their ground state (10 atoms, 100 k-points, further k-points of its own for the field's response): 42 s on 16 vCPUs (Intel Xeon)."]}}